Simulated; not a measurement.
{"formula": "Zr2CoPTe", "space_group": "P6_3/mmc", "property": "magnetic ground state among collinear orders", "method": {"name": "r²SCAN", "program": "dft", "known_error": "On metals of V to Ni other than oxides and halides in our tests, it told rightly whether a magnet has a net moment or is an antiferromagnet in 82 of 96, made strong magnets' net moments 14% too large on average, and gave moments to 13 of 22 that have no magnetic order. Its competing phases and elements may have used any of our builds. Put on one zero, their energies agreed within 0.13 meV per atom in nine of ten, but about one magnetic run in fifty ended in another state."}, "notes": ["The moments are spins alone, and a site's is that within a sphere whose radius is about 0.4 of its atom's shortest bond.", "The values with spin–orbit coupling rest on a further run, with no atom moved and the spins started along c. All the others leave it out.", "Plain r²SCAN's moments in the antiferromagnetic metals that we tested were about right where the measured ones are large, but 1 to 2 μB too high where those are about 2 μB or less. Plain r²SCAN also gives moments, small or large, to many metals that have no magnetic order."], "caution": "Some of these results are doubtful; see the notes after them.", "structure": {"cell": {"a": 3.794, "c": 15.02}, "sites": [["Zr", "4f", "1/3", "2/3", 0.639], ["Co", "2b", 0, 0, 0.25], ["P", "2c", "1/3", "2/3", 0.25], ["Te", "2a", 0, 0, 0]], "relaxed_in": "r²SCAN", "starting_structure": "a calculated one, made by putting other elements into a structure from the Materials Project or the Crystallography Open Database and relaxing it with the learned potential PET-OMat"}, "values": {"magnetic_order": "antiferromagnetic", "kind_of_order_is_decided_in_this_method": true, "net_moment_μB_per_formula_unit": 0.0, "site_moments_μB": {"Zr": [0.11, -0.11], "Co": [0.51, -0.51]}, "with_spin_orbit": {"sizes_of_spin_moments_μB": {"Co": 0.53}}, "without_it_on_the_same_k_points": {"sizes_of_spin_moments_μB": {"Co": 0.53}}, "list_of_orders": [{"order": "the ground state's order (spins opposed in none of the Co–Co pairs at 3.79 Å, none at 6.57 Å and all at 7.51 Å)", "energy_meV_per_magnetic_atom": -1.6}, {"order": "spins opposed in none of the Co–Co pairs at 3.79 Å, none at 6.57 Å and half at 7.51 Å", "energy_meV_per_magnetic_atom": -0.9}, {"order": "parallel spins", "energy_meV_per_magnetic_atom": 0}, {"order": "spins opposed in none of the Co–Co pairs at 3.79 Å, all at 6.57 Å and half at 7.51 Å (0.5 μB on only half of the Co)", "energy_meV_per_magnetic_atom": 21}]}, "ground_state": {"method": "r²SCAN", "program": "dft", "energy_above_hull_meV_per_atom": 43}, "notes_on_the_results": {"notes": ["By their coarse meshes of k-points, the list's energies can be several meV off.", "Spins are parallel out to 6.57 Å, and opposed in all of the Co–Co pairs at 7.51 Å and in none at 7.59 Å. The spins form alternating (001) layers, 7.5 Å apart.", "This is the lowest state found from ten collinear starts. The list's distances and energies, per Co, are from rougher runs with fewer k-points, on the structure relaxed from parallel spins. With the full k-points, and relaxed only where that promised a gain, this state lies 4.2 meV per Co below parallel spins. Relaxing this order promised next to no gain, so its structure is the one to which the parallel start relaxed. The list leaves out further states, from +38 up."]}}